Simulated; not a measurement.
{"about": "The threshold displacement energy is the least kinetic energy that one atom of a crystal has to be given for a defect to be left behind. It decides which ions and electrons damage the crystal in plasma etching, ion implantation and electron microscopy, and it depends strongly on the direction of the kick.", "case": "As, bonded to 4 Al, in AlAs (zinc blende structure), kicked in one direction (random direction 2, along [−0.08 −1 −0.75], 33° from pointing at a bonded neighbour)", "series": ["Displacing As, bonded to 4 Al, in AlAs (zinc blende structure), as the kick's direction (indexed in cubic axes) changes", "Displacing an atom X, bonded to 4 A, in crystals AX of the zinc blende structure, with the kick's direction fixed (random direction 2, along [−0.08 −1 −0.75], 33° from pointing at a bonded neighbour), as the crystal changes"], "method": "Born–Oppenheimer molecular dynamics in r²SCAN, in VASP (plane waves to 300 eV, the PAW files Al, As, one mean-value k-point, no spin, and Gaussian smearing of 0.1 eV), in a cell of 144 atoms at the lattice constants of r²SCAN. One atom of the relaxed crystal is given the kick, and our own velocity Verlet integrator moves the atoms on VASP's forces. Friction on the half of the atoms that lie farthest from the kick stands in for the rest of the crystal. A trajectory ends once every atom is back on a site of its own element, though not necessarily its first one, or once the damage has stopped changing. What is left is then relaxed, and counts as damage if an atom is still out of place and the cell lies over 0.5 eV above the perfect one. The kick is raised in strides of 20%, or more while no atom gets far, and the first stride that leaves damage is halved. Where an atom first went over 1.8 bonds and came back, at under two thirds of the threshold, the kicks 9.5% on either side are tried too.", "limits": "The nuclei are classical and start at rest, with no thermal or zero-point motion, which would blur the threshold. The electrons stay in their lowest state without spin, so excited states and doping play no part. The cell as a whole is neutral, though a vacancy and an interstitial in it can take opposite charges. Damage counts as lasting if it's still there at the end, however small the barrier to its healing, so much of it may not survive at room temperature. A stronger kick doesn't always leave more damage, and a narrow window of damage can be missed between the kicks that were tried, or below them.", "tests_of_the_method": "The cell's size, the friction and the rules for ending a trajectory were tested without DFT, on 180 thresholds in eight classical models of Si, diamond, SiC, GaN, CdTe, quartz and MgO, against longer runs in cells of about 4,000 atoms with no friction, and with the damage relaxed in both. Of the thresholds for any damage, 60% were the same and 86% within 20%, but 8% differed by over a factor of 1.5, and those for a vacancy and an interstitial did about as well. In the same models a search in steps of 9.5% found a lower window of damage in a tenth of the cases, a median 30% lower. The PAW files' errors at short range are from two free atoms' energy in r²SCAN, in VASP at 400 eV, less that with all electrons, in PySCF. Of 24 relaxed vacancy–interstitial pairs that were drawn at random (in Al2O3, AlN, GaAs, Ge, MgO, Si3N4, SiC, SiGe, SiO2), and run for 0.5 ps at about 250 K, 24 lasted. ", "lab_check": "In tetrahedral semiconductors this method passed its check against measurements. It sets r²SCAN's least threshold for a vacancy and an interstitial, over 10 to 16 directions, against one study's least threshold for each atom, as measured by irradiation with electrons: Si in Si, 10.4 against 12.9 eV (−19%, Loferski and Rappaport, Phys. Rev. 111, 432 (1958)); Ge in Ge, 9.52 against 14.5 eV (−34%, Loferski and Rappaport, Phys. Rev. 111, 432 (1958)); C in diamond, 31.1 against 35 eV (−11%, Phys. Rev. B 14, 3690 (1976)); C in SiC (3C), 18 against 21 eV (−14%, Limoge, C. R. Physique 9, 370 (2008)); As in GaAs, 10.4 against 10 eV (+4%, Barry et al., IEEE Trans. Nucl. Sci. 37, 1726 (1990)); P in InP, 10.4 against 8 eV (+30%, Massarani and Bourgoin, Phys. Rev. B 34, 2470 (1986)); Ga in GaN, 23.7 against 19 eV (+25%, IEEE Trans. Nucl. Sci. (2002)). The median error is 19%, against a pass mark of 25%. Of the 13 pairs whose measured values differ by a factor of 1.5 or more, 11 are in the right order, against a mark of 80%, and the error in their log ratios is 32% of those ratios' size, against a mark of 50%. Our rule for an empty site was changed after InP's first results had been seen. That is 7 of the 14 atoms that were planned, and the rest were left out for their cost and their little use in chips. Indium in InP wasn't among them, as its two measurements disagree (3 to 4 eV, and 6.7), but our 10.4 eV is at least 55% over both, and with 6.7 the pairs' order would just miss its mark. Our damage may be among any element and has to last only a picosecond or less, whereas a measurement is put down to one element, and sees only defects that last far longer.", "crystal_in_r²SCAN": {"name": "AlAs (zinc blende structure)", "axes_in_which_directions_are_indexed_Å": {"a": [5.676, 0.0, 0.0], "b": [0.0, 5.676, 0.0], "c": [0.0, 0.0, 5.676]}, "volume_per_atom_Å³": 22.86, "masses_Da": {"Al": 26.98, "As": 74.92}, "shortest_distance_between_the_supercell's_images_Å": 16.5, "the_struck_atom's_bonds_Å": {"Al": [2.46, 2.46, 2.46, 2.46]}, "the_struck_atom's_Bader_charge": -1.98, "mean_Bader_charges": {"Al": 1.98, "As": -1.98}}, "direction": {"name": "random direction 2, along [−0.08 −1 −0.75], 33° from pointing at a bonded neighbour", "unit_vector": [-0.061, -0.8, -0.597], "atoms_near_its_line": [{"element": "Al", "ahead_Å": 0.2, "aside_Å": 2.45}, {"element": "Al", "ahead_Å": 2.07, "aside_Å": 1.33}, {"element": "As", "ahead_Å": 3.96, "aside_Å": 0.63}, {"element": "Al", "ahead_Å": 4.17, "aside_Å": 2.19}]}, "threshold_displacement_energy_in_r²SCAN": {"for_any_lasting_damage": {"eV": 44.8, "between_eV": [42.8, 46.9]}, "for_a_vacancy_and_an_interstitial": {"eV": 44.8, "between_eV": [42.8, 46.9]}, "about": "Each is the middle of the two kicks that it lies between. The second needs an empty site: one that is left over when as many sites as possible are each given an atom of their own, within 0.8 of their shortest bond, or 0.65 for an atom of another element that has a nearer site. The second is usually sought up to three times the first, or 153 eV. The first also counts switched bonds and swapped atoms, if they cost over 0.5 eV. Either counts damage among any of the crystal's elements, and not only the struck one."}, "kicks_tried_in_r²SCAN": [{"kick_eV": 6.91, "outcome": "no damage: the crystal healed", "farthest_move_of_the_struck_atom_Å": 1.61, "most_kinetic_energy_of_another_atom_eV": 1.7, "fs": 199, "steps": 50, "drift_in_energy_as_percent_of_the_kick": 0.3}, {"kick_eV": 8.29, "outcome": "no damage: the crystal healed", "farthest_move_of_the_struck_atom_Å": 1.86, "most_kinetic_energy_of_another_atom_eV": 2.0, "fs": 219, "steps": 58, "drift_in_energy_as_percent_of_the_kick": 0.2}, {"kick_eV": 9.95, "outcome": "no damage: the crystal healed", "farthest_move_of_the_struck_atom_Å": 2.17, "most_kinetic_energy_of_another_atom_eV": 2.4, "fs": 255, "steps": 69, "drift_in_energy_as_percent_of_the_kick": 0.2}, {"kick_eV": 11.9, "outcome": "no damage: the crystal healed", "farthest_move_of_the_struck_atom_Å": 2.59, "most_kinetic_energy_of_another_atom_eV": 3.2, "fs": 504, "steps": 133, "drift_in_energy_as_percent_of_the_kick": 0.8}, {"kick_eV": 14.3, "outcome": "no damage: the crystal healed", "farthest_move_of_the_struck_atom_Å": 3.41, "most_kinetic_energy_of_another_atom_eV": 3.3, "fs": 737, "steps": 173, "drift_in_energy_as_percent_of_the_kick": 0.1}, {"kick_eV": 17.2, "outcome": "no damage: the crystal healed", "farthest_move_of_the_struck_atom_Å": 3.64, "most_kinetic_energy_of_another_atom_eV": 3.9, "fs": 790, "steps": 188, "drift_in_energy_as_percent_of_the_kick": 0.1}, {"kick_eV": 20.6, "outcome": "no damage: the crystal healed", "farthest_move_of_the_struck_atom_Å": 3.68, "most_kinetic_energy_of_another_atom_eV": 4.6, "fs": 685, "steps": 167, "drift_in_energy_as_percent_of_the_kick": -0.4}, {"kick_eV": 24.8, "outcome": "no damage: the crystal healed", "farthest_move_of_the_struck_atom_Å": 3.76, "most_kinetic_energy_of_another_atom_eV": 5.3, "fs": 796, "steps": 198, "drift_in_energy_as_percent_of_the_kick": -0.6}, {"kick_eV": 29.7, "outcome": "no damage: the crystal healed", "farthest_move_of_the_struck_atom_Å": 4.0, "most_kinetic_energy_of_another_atom_eV": 7.1, "fs": 675, "steps": 183, "drift_in_energy_as_percent_of_the_kick": -0.5}, {"kick_eV": 35.7, "outcome": "no damage: the crystal healed, after 2 As atoms had changed places", "farthest_move_of_the_struck_atom_Å": 4.76, "most_kinetic_energy_of_another_atom_eV": 9.8, "fs": 916, "steps": 233, "drift_in_energy_as_percent_of_the_kick": -0.7}, {"kick_eV": 42.8, "outcome": "no damage: the crystal healed, after 2 As atoms had changed places", "farthest_move_of_the_struck_atom_Å": 5.39, "most_kinetic_energy_of_another_atom_eV": 13.1, "fs": 1299, "steps": 321, "drift_in_energy_as_percent_of_the_kick": -0.8}, {"kick_eV": 46.9, "outcome": "damage (empty sites: 1 Al and 1 As; atoms between sites or sharing one: 1 Al and 2 As)", "farthest_move_of_the_struck_atom_Å": 5.71, "most_kinetic_energy_of_another_atom_eV": 15.1, "stored_energy_eV": 12.76, "fs": 1557, "steps": 381, "drift_in_energy_as_percent_of_the_kick": -0.8}, {"kick_eV": 51.4, "outcome": "damage (empty sites: 1 As; atoms between sites or sharing one: 2 As)", "farthest_move_of_the_struck_atom_Å": 6.04, "most_kinetic_energy_of_another_atom_eV": 17.3, "stored_energy_eV": 7.84, "fs": 1818, "steps": 449, "drift_in_energy_as_percent_of_the_kick": -0.9}], "course_of_the_weakest_damaging_kick_in_r²SCAN": {"kick_eV": 46.9, "columns": ["fs", "the struck atom's distance from its site, Å", "its kinetic energy, eV", "the cell's potential energy, eV"], "rows": [[6.19, 0.67, 43.87, 2.93], [8.32, 0.9, 41.24, 5.23], [12.82, 1.34, 35.05, 8.54], [17.67, 1.78, 31.71, 7.51], [26.88, 2.54, 20.62, 16.78], [40.86, 3.18, 7.88, 15.07], [60.4, 3.6, 2.06, 21.02], [88.87, 4.03, 1.26, 27.81], [134.5, 4.79, 1.73, 33.12], [202.69, 5.71, 0.09, 33.35], [299.7, 5.29, 0.3, 30.27], [451.07, 4.94, 0.24, 27.63], [675.47, 4.28, 0.44, 24.54], [1011.42, 3.62, 0.32, 19.89], [1517.87, 3.98, 0.06, 16.62]], "highest_potential_energy": {"eV": 33.66, "as_percent_of_the_kick": 72, "fs": 206.6, "the_struck_atom's_distance_from_its_site_Å": 5.71}, "most_kinetic_energy_of_another_atom": {"element": "As", "eV": 15.11, "fs": 39.3}, "closest_approaches_Å": {"Al–Al": 2.2, "Al–As": 1.73, "As–As": 1.63}, "error_of_the_PAW_files_for_two_free_atoms_that_close_as_percent_of_the_kick": {"Al–As": 0.0, "As–As": 0.4}}, "what_it_leaves_in_r²SCAN": {"kick_eV": 46.9, "the_struck_atom_ends": "on another site of its own element, 4.1 Å from its start", "empty_sites": [{"element": "As", "from_the_struck_atom's_site_Å": 0.0}, {"element": "Al", "from_the_struck_atom's_site_Å": 4.71}], "atoms_out_of_place": 3, "those_atoms": [{"atom": "another As (number 95)", "moved_Å": 4.93, "nearest_site": "As", "from_that_site_Å": 1.26, "from_the_nearest_empty_site_or_its_periodic_image_Å": 6.53, "shares_that_site_with_number": 31, "neighbours_Å": [["Al", 2.33], ["As", 2.43], ["Al", 2.51], ["Al", 2.51]]}, {"atom": "another Al (number 102)", "moved_Å": 4.81, "nearest_site": "As", "from_that_site_Å": 2.41, "from_the_nearest_empty_site_or_its_periodic_image_Å": 4.81, "neighbours_Å": [["As", 2.44], ["As", 2.44], ["As", 2.44], ["As", 2.49], ["Al", 2.98], ["Al", 3.01], ["Al", 3.01], ["Al", 3.01]]}, {"atom": "another As (number 31)", "moved_Å": 1.29, "nearest_site": "As", "from_that_site_Å": 1.29, "from_the_nearest_empty_site_or_its_periodic_image_Å": 7.9, "shares_that_site_with_number": 95, "neighbours_Å": [["Al", 2.32], ["As", 2.43], ["Al", 2.52], ["Al", 2.52]]}], "atoms_that_took_a_like_atom's_site": 3, "stored_energy_eV": 12.76, "stored_as_percent_of_the_kick": 27}, "energies_by_method": {"about": "Single points in VASP, without spin, on the r²SCAN structures from the kick of 46.9 eV, each less the perfect cell's energy in the same method. They show how far the methods agree on the energies behind the threshold, and aren't thresholds themselves.", "potential_energy_of_its_highest_frame": {"r²SCAN": {"eV": 33.66}, "PBEsol": {"eV": 28.7, "percent_over_r²SCAN": -14.7}, "RPBE": {"eV": 30.1, "percent_over_r²SCAN": -10.6}, "HSE06": {"eV": 33.44, "percent_over_r²SCAN": -0.7}, "with_other_settings": {"r²SCAN on four k-points": {"eV": 33.55, "percent_over_r²SCAN": -0.3}, "r²SCAN at 500 eV, with the PAW files Al_GW, As_GW": {"eV": 33.65, "percent_over_r²SCAN": -0.1}}, "the_methods_agree_on_its_sign": true}, "energy_stored_in_the_relaxed_damage": {"r²SCAN": {"eV": 12.76}, "PBEsol": {"eV": 10.82, "percent_over_r²SCAN": -15.2}, "RPBE": {"eV": 11.35, "percent_over_r²SCAN": -11.0}, "HSE06": {"eV": 12.64, "percent_over_r²SCAN": -0.9}, "with_other_settings": {"r²SCAN on four k-points": {"eV": 12.7, "percent_over_r²SCAN": -0.4}, "r²SCAN at 500 eV, with the PAW files Al_GW, As_GW": {"eV": 12.79, "percent_over_r²SCAN": 0.3}}, "the_methods_agree_on_its_sign": true}, "spin": "In r²SCAN, a start from parallel moments on the atoms around the damage finds no lower state with spin."}, "projectiles_from_r²SCAN's_threshold_for_any_damage": {"about": "The least energy with which each could hand a free atom of this element 44.8 eV, in one head-on collision. These aren't a real ion's thresholds: it loses energy on its way in and pushes on several atoms at once, but in a compound can hand on more by way of another element's atom.", "ions_eV": {"H": 855.0, "He": 233.0, "B": 102.0, "F": 69.4, "Ar": 49.4, "As": 44.8, "Xe": 48.4}, "electron_keV": 840.0}, "repeats": [{"method": "r²SCAN, with the damage watched for three times the usual time", "about": "Its search began at the main one's two deciding kicks, and has the same steps of 9.5%, so a smaller change may not show. Even two runs of one kick with the same settings can end differently, as tiny differences grow, so a change needn't come from what was altered.", "threshold_for_any_lasting_damage_eV": 44.8, "percent_over_the_main_one": 0, "kicks_that_left_no_damage_eV": [42.8], "kicks_that_left_damage_eV": [46.9]}], "structures": {"about": "Lengths are in Å, positions are Cartesian, and atoms are counted from 0.", "primitive_cell": {"symbols": ["Al", "As"], "cell": [[0.0, 2.8381, 2.8381], [2.8381, 0.0, 2.8381], [2.8381, 2.8381, 0.0]], "positions": [[0.0, 0.0, 0.0], [1.4191, 1.4191, 1.4191]]}, "struck_atom_of_the_primitive_cell": 1, "supercell_in_primitive_vectors": [[-5, 2, 2], [-2, 5, -1], [2, 1, -5]], "struck_atom_of_the_supercell": {"number": 1, "starts_at": [15.61, -9.933, -1.419]}, "supercell_after_the_kick_of_46.9_eV": {"symbols": ["Al", "As", "Al", "As", "Al", "As", "Al", "As", "Al", "As", "Al", "As", "Al", "As", "Al", "As", "Al", "As", "Al", "As", "Al", "As", "Al", "As", "Al", "As", "Al", "As", "Al", "As", "Al", "As", "Al", "As", "Al", "As", "Al", "As", "Al", "As", "Al", "As", "Al", "As", "Al", "As", "Al", "As", "Al", "As", "Al", "As", "Al", "As", "Al", "As", "Al", "As", "Al", "As", "Al", "As", "Al", "As", "Al", "As", "Al", "As", "Al", "As", "Al", "As", "Al", "As", "Al", "As", "Al", "As", "Al", "As", "Al", "As", "Al", "As", "Al", "As", "Al", "As", "Al", "As", "Al", "As", "Al", "As", "Al", "As", "Al", "As", "Al", "As", "Al", "As", "Al", "As", "Al", "As", "Al", "As", "Al", "As", "Al", "As", "Al", "As", "Al", "As", "Al", "As", "Al", "As", "Al", "As", "Al", "As", "Al", "As", "Al", "As", "Al", "As", "Al", "As", "Al", "As", "Al", "As", "Al", "As", "Al", "As", "Al", "As", "Al", "As"], "cell": [[11.3525, -8.5144, -8.5144], [11.3525, -8.5144, 8.5144], [-11.3525, -8.5144, 8.5144]], "positions": [[14.24, -14.13, -5.65], [15.76, -12.93, -4.15], [14.26, -14.31, -0.08], [15.59, -12.77, 1.39], [14.16, -17.0, 2.86], [15.6, -15.6, 4.3], [16.93, -14.08, 2.95], [18.56, -12.77, 4.21], [14.2, -19.85, 5.66], [15.6, -18.44, 7.12], [8.47, -8.48, -5.55], [9.95, -7.07, -4.24], [8.49, -11.35, -2.79], [9.97, -9.96, -1.42], [11.36, -8.51, -2.81], [12.83, -7.12, -1.44], [8.49, -14.19, 0.0], [9.93, -12.77, 1.36], [11.42, -11.35, -0.02], [12.95, -9.91, 1.25], [8.38, -17.08, 2.93], [9.88, -15.64, 4.24], [11.28, -14.21, 2.8], [12.71, -12.81, 4.19], [14.19, -11.33, 2.84], [15.66, -9.78, 4.09], [8.39, -19.91, 5.76], [9.89, -18.49, 7.08], [11.28, -17.07, 5.67], [12.69, -15.66, 7.05], [14.17, -14.15, 5.72], [15.23, -11.91, 6.22], [8.42, -22.46, 8.45], [9.98, -21.27, 9.91], [5.66, -8.49, -2.77], [7.17, -7.14, -1.39], [2.87, -14.19, 0.0], [4.26, -12.78, 1.45], [5.67, -11.34, 0.03], [7.09, -9.94, 1.43], [8.57, -8.56, 0.02], [9.97, -7.11, 1.42], [2.89, -17.06, 2.79], [4.25, -15.65, 4.29], [5.67, -14.22, 2.86], [7.11, -12.77, 4.25], [8.53, -11.36, 2.8], [10.01, -9.95, 4.17], [11.46, -8.54, 2.71], [12.78, -7.13, 4.24], [5.38, -17.12, 5.97], [7.04, -15.64, 7.1], [8.48, -14.24, 5.67], [9.93, -12.81, 7.05], [11.36, -11.37, 5.64], [12.71, -9.92, 7.1], [6.0, -20.12, 8.69], [7.12, -18.39, 9.94], [8.54, -17.02, 8.49], [9.93, -15.61, 9.93], [0.02, -11.32, -0.02], [1.43, -9.91, 1.41], [2.85, -8.45, 0.01], [4.29, -7.24, 1.6], [5.9, -5.89, 0.28], [7.18, -4.24, 1.53], [0.01, -14.17, 2.84], [1.41, -12.74, 4.25], [2.84, -11.32, 2.84], [4.23, -9.93, 4.31], [5.78, -8.54, 3.0], [6.98, -6.96, 4.38], [2.82, -14.18, 5.64], [4.24, -12.77, 7.11], [5.58, -11.43, 5.61], [7.1, -9.91, 7.06], [8.5, -8.46, 5.4], [9.87, -7.03, 7.07], [3.17, -17.11, 8.18], [4.24, -15.57, 9.82], [5.7, -14.16, 8.5], [7.1, -12.76, 9.96], [8.5, -11.46, 8.47], [9.88, -9.88, 9.91], [5.69, -16.89, 11.25], [7.11, -15.59, 12.77], [0.0, -5.7, -0.01], [1.35, -4.23, 1.42], [2.86, -2.88, -0.04], [4.28, -1.47, 1.38], [-2.76, -11.32, 2.81], [-1.39, -9.91, 4.26], [0.03, -8.49, 2.84], [1.44, -7.09, 4.26], [2.67, -3.14, 5.31], [3.88, -5.12, -0.58], [-2.81, -14.18, 5.72], [-1.38, -12.78, 7.11], [0.0, -11.34, 5.69], [1.39, -9.92, 7.12], [2.86, -8.45, 5.77], [4.39, -6.97, 6.93], [8.45, -8.44, 8.46], [6.86, -4.4, 6.92], [0.04, -14.23, 8.51], [1.4, -12.77, 9.94], [2.8, -11.34, 8.53], [4.23, -9.94, 9.97], [5.43, -8.46, 8.45], [7.06, -7.07, 9.93], [2.83, -14.21, 11.32], [4.25, -12.79, 12.76], [5.66, -11.35, 11.37], [7.06, -9.93, 12.82], [2.86, -17.06, 14.18], [4.26, -15.63, 15.6], [0.07, 0.08, -0.03], [1.44, 1.44, 1.44], [-2.82, -5.68, 2.84], [-1.46, -4.25, 4.3], [-0.01, -2.91, 2.89], [1.39, -1.38, 4.22], [-5.44, -11.1, 5.46], [-4.15, -9.89, 7.11], [-2.78, -8.47, 5.68], [-1.39, -7.06, 7.11], [0.03, -5.68, 5.68], [1.48, -4.27, 7.1], [-2.81, -11.38, 8.55], [-1.47, -9.92, 10.0], [-0.03, -8.52, 8.56], [1.41, -7.08, 9.93], [-2.84, -14.29, 11.43], [-1.47, -12.76, 12.81], [-0.03, -11.36, 11.37], [1.4, -9.94, 12.77], [0.07, -14.1, 14.09], [1.44, -12.77, 15.62], [-5.69, -5.68, 5.67], [-4.3, -4.26, 7.11], [-5.67, -8.54, 8.5], [-4.27, -7.11, 9.94], [-5.76, -11.42, 11.42], [-4.44, -9.94, 12.92]]}}, "run_times": ["r²SCAN relaxation of the crystal's own cell in VASP (2 atoms): 82 s on 16 vCPUs (AMD EPYC).", "r²SCAN relaxation in VASP (144 atoms): 233 s on 32 vCPUs (Intel Xeon).", "a leg of a r²SCAN trajectory in VASP, 35 runs (144 atoms): 333 to 3,685 s each on 32 vCPUs (AMD EPYC, Intel Xeon).", "r²SCAN relaxation after a trajectory, in VASP, 3 runs (144 atoms): 297 to 827 s each on 32 vCPUs (AMD EPYC).", "single points in VASP (r²SCAN, PBEsol, RPBE), 3 runs (144 atoms): 119 to 139 s each on 32 vCPUs (AMD EPYC, Intel Xeon).", "single point in VASP (r²SCAN), 7 runs (144 atoms): 159 to 321 s each on 32 vCPUs (AMD EPYC, Intel Xeon).", "single points in VASP (r²SCAN, HSE06), 3 runs (144 atoms): 961 to 1,119 s each on 32 vCPUs (AMD EPYC, Intel Xeon).", "r²SCAN single point in VASP, with Bader's charges by critic2 (144 atoms): 220 s on 32 vCPUs (AMD EPYC)."]}